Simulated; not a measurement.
{"formula": "Hf3Co2Ir", "space_group": "Cmmm", "property": "orbital make-up of the electronic states", "method": {"name": "r²SCAN, with Löwdin's projections of the states", "program": "our DFT code", "known_error": "In our tests on 61 crystals, our DFT code and VASP agreed within 0.05 eV on a centre and 1 point on a share nine times in ten, but another choice of orbitals often changes a share by 10 to 60% of itself, and typically moves a centre by 0.1 eV, or by 0.3 for an early metal's d and 0.7 for a metal's p."}, "notes": ["Our DFT code projects the states on free atoms' orbitals, made orthogonal by Löwdin's method, and our own script averages over energy, so counts and shares are approximate.", "A shell's centre is the mean energy of the middle 80% of its filled states, over all its element's atoms, and its marks are the means around their 10% and 90% points. Its count includes its share of the bonds, so a formally empty shell has one too.", "Energies are from the Fermi level, and states are counted down to −12 eV, or −17 for Hf 5d. A shell may have gaps between its marks, so its centre is a mean and needn't be a level. Weight in a distant band can pull a mark far out, and the centre too.", "Densities of states are of both spins, and are converged to about 5%, except beside narrow peaks and in dips. Those at the Fermi level are averaged over about 0.1 eV, so beside a steep edge they take in its tail.", "The rest of the states lies in shells that aren't named, such as most elements' outer s, or in no orbital, as between the atoms. Most metals' empty p shells aren't projected on, so their neighbours' counts and shares take in part of that weight.", "These states are calculated without spin–orbit coupling, which would split Hf 5d and Ir 5d.", "The remaining notes are on the crystal's structure and ground state.", "r²SCAN can give a metal moments that are too large, or that the real one lacks, and can choose the wrong order."], "values": {"filled_shells": {"Hf 5d": {"electrons_per_atom": 3.1, "centre_eV": -2.9, "lower_mark_eV": -5.2, "upper_mark_eV": -0.7}, "Co 3d": {"electrons_per_atom": 7.7, "centre_eV": -2.59, "lower_mark_eV": -4.1, "upper_mark_eV": -1.5}, "Ir 5d": {"electrons_per_atom": 7.9, "centre_eV": -3.78, "lower_mark_eV": -5.2, "upper_mark_eV": -2.1}}, "states_at_the_fermi_level_per_eV_per_atom": 0.47, "mean_states_per_eV_per_atom_in_ranges_from_the_fermi_level": {"−1.5 to 0 eV": 0.54, "−0.3 to 0 eV": 0.42, "0 to 0.3 eV": 0.47, "0 to 1.5 eV": 0.83}, "shares_at_the_fermi_level_percent": {"Hf 5d": 59, "Co 3d": 12, "Ir 5d": 11, "the rest": 17}, "states_at_the_fermi_level_per_eV_per_atom_of_its_element": {"Hf 5d": 0.56, "Co 3d": 0.16, "Ir 5d": 0.32}}, "structure": {"cell": {"a": 4.524, "b": 13.581, "c": 3.226}, "sites": [["Hf", "2a", 0, 0, 0], ["Hf", "4i", 0, 0.3297, 0], ["Co", "4j", 0, 0.1657, 0.5], ["Ir", "2c", 0.5, 0, 0.5]], "relaxed_in": "r²SCAN", "starting_structure": "a calculated one from the Alexandria database"}, "ground_state": {"method": "r²SCAN", "program": "our DFT code", "energy_above_hull_meV_per_atom": 0, "magnetic_order": "ferromagnetic"}, "notes_on_the_results": {"notes": ["Within 1.5 eV of the Fermi level the density of states, per eV and atom and averaged over about 0.1 eV, is highest (1.53) at the upper end of that range. Within 1.5 eV of the Fermi level it is lowest (0.39) at −0.70 eV."]}, "run_times": {"this_property": ["Our DFT code, r²SCAN single point with density of states, 2 runs (6 atoms, 4,500-point k-mesh for the density of states, spin-polarised): 59 s (704 k-points) and 1.9 min (2,873 k-points) on 16 vCPUs (AMD EPYC)."]}}